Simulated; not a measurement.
{"formula": "AgScCr2O8·2H2O", "space_group": "P-1", "property": "elastic stiffness", "method": {"name": "r²SCAN, from the stresses under strains of about 1% with the atoms relaxed, at 0 K", "program": "dft", "known_error": "In our tests of r²SCAN on semiconductors and insulators without moments, the bulk modulus was typically 6% from the measured one (167 crystals), and the shear modulus 4%, mostly too high (57)."}, "notes": ["The constants are the independent ones, in Voigt's notation, with x along a and y in the plane of a and b.", "The first three moduli are a polycrystal's, as Hill's means of Reuss's and Voigt's bounds, and they give the sound speeds and the Debye temperature. The hydrostatic bulk modulus is a single crystal's, in the limit of zero pressure. The minimum conductivity is Cahill's estimate of what vibrations alone would carry in the same solid fully disordered, at high temperature, and isn't the crystal's.", "An elastically stable crystal can still have unstable vibrations.", "The remaining notes are on the crystal's structure and ground state.", "The gap in r²SCAN is typically 20 to 30% too narrow, by our tests."], "caution": "Some of these results are doubtful; see the notes after them.", "values": {"bulk_modulus_GPa": 52.3, "shear_modulus_GPa": 19.8, "young_modulus_GPa": 52.7, "poisson_ratio": 0.33, "elastically_stable": true, "elastic_constants_GPa": {"C11": 112, "C12": 27.9, "C13": 47.7, "C22": 62.5, "C23": 43.8, "C33": 110, "C44": 14.7, "C55": 29.6, "C66": 15.2, "C14": 2.1, "C15": 1.5, "C16": -5.2, "C24": -9.6, "C25": 4.8, "C26": -5.6, "C34": 5.7, "C35": 6.6, "C36": -3.4, "C45": 2.1, "C46": 1.1, "C56": 4.3}, "density_g_per_cm3": 3.49, "hydrostatic_bulk_modulus_GPa": 46.5, "bulk_modulus_bounds_GPa": [46.5, 58.2], "shear_modulus_bounds_GPa": [16.6, 22.9], "universal_anisotropy_index": 2.1, "bulk_over_shear_modulus": 2.64, "young_moduli_along_x_y_z_GPa": [88.9, 33.2, 62.5], "linear_compressibilities_along_x_y_z_per_TPa": [4.94, 15.9, 0.68], "longitudinal_sound_speed_km_per_s": 4.75, "transverse_sound_speed_km_per_s": 2.38, "mean_sound_speed_km_per_s": 2.67, "debye_temperature_K": 356, "minimum_lattice_thermal_conductivity_W_per_m_K": 1.1}, "structure": {"cell": {"a": 5.585, "b": 6.04, "c": 7.32, "alpha": 110.95, "beta": 90.16, "gamma": 117.43}, "sites": [["Ag", "1a", 0, 0, 0], ["Sc", "1b", 0, 0, 0.5], ["Cr", "2i", 0.3647, 0.7627, 0.1825], ["O", "2i", 0.1744, 0.9201, 0.2474], ["O", "2i", 0.2196, 0.4201, 0.5613], ["O", "2i", 0.2153, 0.4786, 0.2118], ["O", "2i", 0.319, 0.0367, 0.6759], ["O", "2i", 0.3883, 0.7025, 0.9539], ["H", "2i", 0.2415, 0.493, 0.459], ["H", "2i", 0.2938, 0.5633, 0.697]], "relaxed_in": "r²SCAN", "starting_structure": "a measured one from the Crystallography Open Database"}, "ground_state": {"method": "r²SCAN", "program": "dft", "energy_above_hull_meV_per_atom": 0, "magnetic_order": "none"}, "notes_on_the_results": {"notes": ["The crystal is so anisotropic that its polycrystal's shear modulus, and what follows from that, is only a rough guide."]}, "run_times": {"this_property": ["r²SCAN relaxation in a fixed cell for the elastic constants, 13 runs (18 atoms, 100 k-points): from 11 s (1 step) to 24 s (6 steps) on 16 vCPUs (AMD EPYC), summing to 4.5 min."]}}